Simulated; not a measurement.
{"formula": "CuAl2", "space_group": "I4/mcm", "property": "the elastic constants, and the bulk, shear and Young's moduli", "method": {"name": "small strains, starting from the crystal as relaxed in r²SCAN", "program": "VASP 6.6.1", "run_in": "r²SCAN", "as_run": ["VASP strained the relaxed crystal, in r²SCAN."], "in_general": "The cell is strained slightly along each independent direction, its atoms are relaxed, and the elastic constants are read from the stresses, in the ground state's own method and magnetic order. The moduli are Hill's means for a dense polycrystal at 0 K. They say how a perfect crystal gives at first, and nothing of when it yields or breaks. Our DFT code, VASP or ABINIT gives the forces and stresses, and our own scripts fit the constants to them. Outside our DFT code they also relax the atoms, and they correct VASP's stress for its cutoff."}, "notes": ["VASP strained the relaxed crystal, in r²SCAN."], "values": {"bulk_modulus_in_GPa": 115, "shear_modulus_in_GPa": 44, "Young's_modulus_in_GPa": 118}, "structure": {"cell": {"a": 6.013, "c": 4.765}, "sites": [["Cu", "4a", 0, 0, 0.25], ["Al", "8h", 0.1586, 0.6586, 0]], "relaxed_in": "r²SCAN", "starting_structure": "a measured one from the Crystallography Open Database"}, "notes_on_the_results": {"notes": ["Elastic constants in GPa (atoms relaxed under strains of about 2%, x along a and y in the plane of a and b): C₁₁ = 199, C₁₂ = 75.7, C₁₃ = 65.8, C₃₃ = 219, C₄₄ = 27.1, C₆₆ = 49.9.", "A polycrystal, by Hill's mean: bulk modulus 115 GPa, shear modulus 44.3 GPa, Young's modulus 118 GPa, Poisson's ratio 0.33."]}, "run_times": {"this_calculation": ["The learned potential PET-OMat, finite-difference Hessian to precondition DFT's relaxation, 4 runs (6 atoms): 12 to 16 s each on 4 vCPUs (AMD EPYC), summing to 55 s.", "VASP, r²SCAN relaxation in a fixed cell for the elastic constants, 2 runs (6 atoms, 14×14×14 k-mesh, 4 steps): 11 to 13 min each on 32 vCPUs.", "VASP, r²SCAN relaxation in a fixed cell for the elastic constants, 2 runs (6 atoms, 14×14×14 k-mesh, 3 steps): 7.0 to 8.0 min each on 16 vCPUs.", "Together these used 16 vCPU-hours."]}}